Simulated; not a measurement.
{"formula": "Na2Co(NO3)4", "space_group": "P2_1/c", "property": "orbital make-up of the electronic states", "method": {"name": "r²SCAN+U (U = 2.3 eV on Co), with Löwdin's projections of the states", "program": "our DFT code", "known_error": "In our tests on eleven compounds of Cr to Ni, VASP's U, which acts on other orbitals than our DFT code's, gave the d states 1 to 9 points more of the valence edge, in one made the lowest empty state another band's, and moved the d states' centre up by up to 0.4 eV and the anion's p down by up to 0.6 in the five where those were compared, while another choice of orbitals often changes a share by 10 to 60% of itself."}, "notes": ["Our DFT code projects the states on free atoms' orbitals, made orthogonal by Löwdin's method, and our own script averages over energy, so counts and shares are approximate.", "A shell's centre is the mean energy of the middle 80% of its filled states, over all its element's atoms, and its marks are the means around their 10% and 90% points. Its count includes its share of the bonds, so a formally empty shell has one too.", "What a shell has below the lowest energy that is counted, as in the 2s bands of N, O and F, is left out, so its count can be short.", "Energies are from the valence-band top, and states are counted down to −12 eV. A shell may have gaps between its marks, so its centre is a mean and needn't be a level. Weight in a distant band can pull a mark far out, and the centre too.", "The U lowers the filled states of the shell that it acts on and raises the empty ones, so these figures depend on its size.", "The shares of the highest filled and the lowest empty state are means over any states that are degenerate with them. Those within 0.3 eV can differ, since a flatter band nearby can outweigh that state.", "The rest of the states lies in shells that aren't named, such as most elements' outer s, or in no orbital, as between the atoms. Most metals' empty p shells aren't projected on, so their neighbours' counts and shares take in part of that weight.", "The remaining notes are on the crystal's structure and ground state.", "In our tests on oxides, the gap in r²SCAN with a U missed measured ones by 0.5 eV on average, and was about as often too wide as too narrow.", "r²SCAN+U can choose the wrong magnetic order, or give one to a crystal that really has none."], "caution": "The crystal's structure or ground state is in some doubt; see the notes after the results.", "structure": {"cell": {"a": 10.651, "b": 7.686, "c": 15.487, "beta": 130.52}, "sites": [["Na", "4e", 0.1326, 0.1732, 0.1725], ["Na", "4e", 0.3332, 0.6605, 0.337], ["Co", "4e", 0.2719, 0.557, 0.0286], ["N", "4e", 0.0525, 0.0439, 0.3118], ["N", "4e", 0.1797, 0.721, 0.6101], ["N", "4e", 0.3439, 0.2307, 0.0944], ["N", "4e", 0.4729, 0.2309, 0.9039], ["O", "4e", 0.029, 0.5273, 0.8749], ["O", "4e", 0.0644, 0.6004, 0.2831], ["O", "4e", 0.1248, 0.6771, 0.5142], ["O", "4e", 0.1607, 0.6364, 0.6686], ["O", "4e", 0.1979, 0.0543, 0.3508], ["O", "4e", 0.2087, 0.2186, 0.5648], ["O", "4e", 0.263, 0.637, 0.1508], ["O", "4e", 0.3812, 0.1291, 0.9008], ["O", "4e", 0.3961, 0.0828, 0.1241], ["O", "4e", 0.3837, 0.7356, 0.0006], ["O", "4e", 0.4287, 0.153, 0.592], ["O", "4e", 0.4336, 0.1936, 0.3184]], "relaxed_in": "r²SCAN+U (U = 2.3 eV on Co)", "starting_structure": "a calculated one from the Materials Project"}, "values": {"filled_shells": {"Co 3d": {"electrons_per_atom": 7.2, "centre_eV": -2.3, "lower_mark_eV": -4.6, "upper_mark_eV": -0.3}, "N 2p": {"electrons_per_atom": 1.8, "centre_eV": -7.91, "lower_mark_eV": -8.3, "upper_mark_eV": -7.3}, "O 2p": {"electrons_per_atom": 4.5, "centre_eV": -3.38, "lower_mark_eV": -8.4, "upper_mark_eV": -0.7}}, "shares_within_0.3_eV_of_the_valence_band_top_percent": {"O 2p": 76, "Co 3d": 23, "the rest": 1}, "shares_within_0.3_eV_of_the_conduction_band_bottom_percent": {"O 2p": 53, "N 2p": 35, "Co 3d": 7, "the rest": 5}, "shares_of_the_highest_filled_state_percent": {"O 2p": 87, "Co 3d": 12, "the rest": 1}, "shares_of_the_lowest_empty_state_percent": {"O 2p": 55, "N 2p": 37, "Co 3d": 2, "the rest": 6}, "other_spins_edge_below_the_valence_band_top_eV": 0.17, "other_spins_edge_above_the_conduction_band_bottom_eV": 0.0, "top_and_bottom_have_opposite_spins": true}, "ground_state": {"method": "r²SCAN+U", "program": "our DFT code", "energy_above_hull_meV_per_atom": 0, "magnetic_order": "ferromagnetic", "kind_of_order_is_decided_in_this_method": false}, "notes_on_the_results": {"notes": ["The remaining notes are on the crystal's structure and ground state.", "The magnetic order is undecided, since the lowest states are too close to rank with confidence.", "The electrons with a U may settle in several states, and this is the lowest that a search found in this cell."]}, "run_times": {"this_property": ["Our DFT code, r²SCAN+U single point with density of states (76 atoms, 36 k-points, 240-point k-mesh for the density of states, spin-polarised): 39 min on 16 vCPUs (Intel Xeon)."]}}